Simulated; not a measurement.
{"formula": "C9H12BIO5", "space_group": "P-1", "property": "band gap under pressure", "method": {"name": "r²SCAN+rVV10, from cells of slightly less and more volume with the shape and atoms relaxed, at 0 K", "program": "dft", "known_error": "In our tests of r²SCAN on nine mostly stiff crystals without moments, the gap's dE/d ln V was on average 1.0 eV from the measured one and its dE/dP 7 meV per GPa, though a soft crystal's error per GPa can be many times that."}, "notes": ["Its molecules, chains or layers are only weakly bound to one another, so the modulus, and any slope per GPa, is rough.", "The slopes leave out spin–orbit coupling, which can change them.", "The remaining notes are on the crystal's structure and ground state.", "In a crystal of molecules, the gap in r²SCAN+rVV10 was typically 35 to 45% narrower than by G₀W₀ in our tests."], "values": {"gap_slope_with_pressure_meV_per_GPa": -95.5, "gap_slope_with_log_volume_eV": 1.31, "least_direct_gap_slope_with_log_volume_eV": 1.4, "hydrostatic_bulk_modulus_GPa": 13.7}, "structure": {"cell": {"a": 7.189, "b": 9.315, "c": 9.596, "alpha": 61.56, "beta": 78.19, "gamma": 88.72}, "sites": [["C", "2i", 0.0209, 0.2801, 0.3408], ["C", "2i", 0.0637, 0.7102, 0.9347], ["C", "2i", 0.1165, 0.2507, 0.1002], ["C", "2i", 0.1601, 0.2473, 0.2369], ["C", "2i", 0.1566, 0.6736, 0.6949], ["C", "2i", 0.1963, 0.6704, 0.8337], ["C", "2i", 0.2369, 0.0895, 0.9731], ["C", "2i", 0.2737, 0.6701, 0.1095], ["C", "2i", 0.3828, 0.0548, 0.3272], ["H", "2i", 0.1259, 0.1035, 0.9066], ["H", "2i", 0.2008, 0.9794, 0.0917], ["H", "2i", 0.2665, 0.6782, 0.2198], ["H", "2i", 0.2899, 0.9818, 0.4471], ["H", "2i", 0.3028, 0.546, 0.1326], ["H", "2i", 0.3285, 0.4014, 0.7996], ["H", "2i", 0.3343, 0.6357, 0.8619], ["H", "2i", 0.3739, 0.0825, 0.9036], ["H", "2i", 0.3627, 0.0048, 0.2488], ["H", "2i", 0.3863, 0.7572, 0.0108], ["H", "2i", 0.4676, 0.6391, 0.3953], ["H", "2i", 0.4689, 0.9479, 0.6628], ["B", "2i", 0.3126, 0.6122, 0.599], ["O", "2i", 0.0906, 0.7077, 0.0712], ["O", "2i", 0.2607, 0.2309, 0.9937], ["O", "2i", 0.3411, 0.2234, 0.2603], ["O", "2i", 0.3888, 0.4671, 0.6844], ["O", "2i", 0.3771, 0.6981, 0.4364], ["I", "2i", 0.1009, 0.2645, 0.5465]], "relaxed_in": "r²SCAN+rVV10", "starting_structure": "a measured one from the Crystallography Open Database"}, "ground_state": {"method": "r²SCAN+rVV10", "program": "dft", "energy_above_hull_meV_per_atom": 272, "band_gap_eV": 3.57, "band_gap_with_spin_orbit_eV": 3.53, "magnetic_order": "none"}, "notes_on_the_results": {"notes": ["With 2% less and more volume (steps of 0.02 in ln V), and the shape and atoms relaxed, the pressure changes by +0.30 and −0.25 GPa, which is a bulk modulus of 13.7 GPa. Each 1% of volume changes a by 0.34%, b by 0.58% and c by 0.25%, and the angles too.", "The r²SCAN+rVV10 gap changes by −27 meV when squeezed and by +25 meV when stretched, so dE/d ln V is 1.31 eV and dE/dP is −95.5 meV per GPa.", "The least direct gap changes by −28 meV when squeezed and by +28 meV when stretched, so its dE/d ln V is 1.40 eV and its dE/dP is −102.2 meV per GPa.", "The remaining notes are on the crystal's structure and ground state.", "Its volume ends 6% smaller than in the measured structure from which it began. The calculation leaves out thermal and zero-point expansion."]}, "run_times": {"this_property": ["r²SCAN+rVV10 relaxation in a fixed cell, 11 runs (56 atoms, 80 k-points): from 48 s (1 step) to 4.3 min (10 steps) on 16 vCPUs (Intel Xeon), summing to 26 min.", "r²SCAN+rVV10 single point with band energies, 3 runs (56 atoms, 24 k-points): from 31 s to 40 s (both of those: bands at 66 k-points) on 16 vCPUs (Intel Xeon), summing to 1.7 min.", "Together these used 7.5 vCPU-hours."]}}